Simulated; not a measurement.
{"formula": "Na2CeHfSe4", "space_group": "P2/m", "property": "magnetic ground state among collinear orders", "method": {"name": "r²SCAN+rVV10", "program": "dft", "known_error": "On compounds of Ce, Yb and the actinides in our tests, it told rightly whether a magnet has a net moment or is an antiferromagnet in 29 of 41, and gave moments to 30 of 43 that have no magnetic order. Its competing phases and elements may have used any of our builds. Put on one zero, their energies agreed within 0.13 meV per atom in nine of ten, but about one magnetic run in fifty ended in another state."}, "notes": ["The moments are spins alone, and a site's is that within a sphere whose radius is about 0.4 of its atom's shortest bond.", "The values with spin–orbit coupling rest on a further run, with no atom moved and the spins started along c. All the others leave it out. A small change in Ce's spin doesn't show that the coupling matters little.", "r²SCAN leaves the 4f electron of trivalent Ce at the Fermi level, which can make an insulator a metal. A partly filled 4f shell has several states in r²SCAN, and a calculation can end in one that is up to 0.1 eV per atom above the lowest.", "r²SCAN+rVV10 can give a metal moments that are too large, or that the real one lacks, and can choose the wrong order.", "The moment on Ce is the spin alone, without the orbital moment, which opposes the spin and is usually larger."], "caution": "Some of these results are doubtful; see the notes after them.", "structure": {"cell": {"a": 7.059, "b": 4.002, "c": 7.297, "beta": 108.15}, "sites": [["Na", "1a", 0, 0, 0], ["Na", "1e", 0.5, 0.5, 0], ["Ce", "1f", 0, 0.5, 0.5], ["Hf", "1g", 0.5, 0, 0.5], ["Se", "2m", 0.2711, 0, 0.7392], ["Se", "2n", 0.2782, 0.5, 0.273]], "relaxed_in": "r²SCAN+rVV10", "starting_structure": "a calculated one from the Alexandria database"}, "values": {"magnetic_order": "antiferromagnetic", "kind_of_order_is_decided_in_this_method": false, "net_moment_μB_per_formula_unit": 0.0, "site_moments_μB": {"Ce": [1.03, -1.03], "Hf": [0.03, -0.03]}, "with_spin_orbit": {"sizes_of_spin_moments_μB": {"Ce": 1.04}}, "without_it_on_the_same_k_points": {"sizes_of_spin_moments_μB": {"Ce": 1.06}}, "list_of_orders": [{"order": "the ground state's order (spins opposed in none of the Ce–Ce pairs at 4.00 Å, none at 7.06 Å and all at 7.30 Å)", "energy_meV_per_magnetic_atom": -1.2}, {"order": "parallel spins", "energy_meV_per_magnetic_atom": 0}, {"order": "spins opposed in all of the Ce–Ce pairs at 4.00 Å, all at 7.06 Å and all at 7.30 Å", "energy_meV_per_magnetic_atom": 1.6}, {"order": "spins opposed in none of the Ce–Ce pairs at 4.00 Å, all at 7.06 Å and none at 7.30 Å", "energy_meV_per_magnetic_atom": 2.0}]}, "ground_state": {"method": "r²SCAN+rVV10", "program": "dft", "energy_above_hull_meV_per_atom": 69}, "notes_on_the_results": {"notes": ["By their coarse meshes of k-points, the list's energies can be several meV off.", "The magnetic order is undecided, since the lowest states are too close to rank with confidence. One of them has a net moment of 1.2 μB per formula unit, and the values are for another. Spins are parallel out to 7.06 Å, and opposed in all of the Ce–Ce pairs at 7.30 Å and in none at 8.00 Å. The spins form alternating (001) layers, 6.9 Å apart.", "This is the lowest state found from nine collinear starts. The list's distances and energies, per Ce, are from rougher runs with fewer k-points, on the structure relaxed from parallel spins. With the full k-points, and relaxed only where that promised a gain, this state lies 0.8 meV per Ce below parallel spins. Relaxing this order promised next to no gain, so its structure is the one to which the parallel start relaxed. The list leaves out further states, from +3.5 up."]}}